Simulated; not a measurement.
{"formula": "ThPo2Cl2", "space_group": "C2/m", "property": "electric field gradients and quadrupole couplings", "method": {"name": "r²SCAN+rVV10", "program": "dft", "known_error": "In our tests on 74 crystals, 83 quadrupole couplings of various elements lay typically 10% from the measured ones, and within 25% four times in five, though small ones can be far off."}, "notes": ["The gradients are for atoms at rest. Vzz is the tensor's principal value of largest size. A coupling is the size of eQVzz/h, for the isotope's tabulated quadrupole moment Q (Stone, IAEA, INDC(NDS)-0833, 2021). A site's number counts its element's sites in the structure's order.", "Spin–orbit coupling is left out, which can move the gradients at and beside Th and Po. In our tests it moved some heavy elements' by next to nothing, and Bi's in Bi₂Se₃ by over half.", "The remaining notes are on the crystal's structure and ground state.", "Nearly all the compounds of Po from which the hull is built are copies of like elements' compounds, so a missing competing phase is likelier than usual."], "structure": {"cell": {"a": 7.214, "b": 14.005, "c": 7.746, "beta": 120.51}, "sites": [["Th", "4g", 0, 0.1539, 0], ["Po", "4i", 0.2416, 0, 0.378], ["Po", "4i", 0.2474, 0, 0.86], ["Cl", "8j", 0.0658, 0.2798, 0.7609]], "relaxed_in": "r²SCAN+rVV10", "starting_structure": "a guess, made by putting other elements into another crystal's structure, with its cell estimated from like compounds, by learned potentials and a fit to DFT's volumes"}, "values": {"sites": {"Th": {"Vzz_1e21_V_per_m2": -8.06, "asymmetry": 0.33, "isotope": "229Th", "quadrupole_coupling_size_MHz": 606, "highest_NQR_line_MHz": 178}, "Po1": {"Vzz_1e21_V_per_m2": 113, "asymmetry": 0.53}, "Po2": {"Vzz_1e21_V_per_m2": 118, "asymmetry": 0.53}, "Cl": {"Vzz_1e21_V_per_m2": 4.65, "asymmetry": 0.7, "Vzz_axis": "at 44° to its shortest bond (to Th)", "isotope": "35Cl", "quadrupole_coupling_size_MHz": 9.19, "highest_NQR_line_MHz": 4.96}}}, "ground_state": {"method": "r²SCAN+rVV10", "program": "dft", "energy_above_hull_meV_per_atom": 51, "magnetic_order": "none"}, "notes_on_the_results": {"notes": ["By Löwdin's projections, Cl's p orbital along the axis of Vzz holds 1.72 electrons, and the two across it 1.82 each on average. These counts move charge from anions to cations, so they compare only between sites with like neighbours, and to about 0.03 electron. In our tests an imbalance of under 0.2 electron followed the gradient poorly.", "At Th, Po1 and Po2, a coarser mesh of k-points may change the gradient by up to a quarter, or by 0.04 × 10²¹ V/m² where it is small.", "We haven't compared a gradient at Th, Po1 and Po2 with measurement, so the known error doesn't cover it.", "The remaining notes are on the crystal's structure and ground state.", "Spin–orbit coupling takes the ground state's density of states at the Fermi level from 0.21 to 0.27 per eV per atom."]}, "run_times": {"this_property": ["r²SCAN+rVV10 single point with electric field gradients, 2 runs (10 atoms): 35 s (1,296 k-points) and 69 s (675 k-points) on 16 vCPUs.", "r²SCAN+rVV10 single point (10 atoms, 7×7×7 k-mesh): 61 s on 16 vCPUs (Intel Xeon).", "Together these used 44 vCPU-minutes."]}}